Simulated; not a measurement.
{"formula": "YICl", "space_group": "C2/m", "property": "Bader charges", "method": {"name": "r²SCAN+rVV10, with Bader's analysis of the density", "program": "our DFT code", "known_error": "In our tests on over 100 crystals, our DFT code's and VASP's mean charges of an element differed by 0.01 e in the median, and by about 0.3 e at most, in perchlorates, where our DFT code's match a calculation with all the electrons."}, "notes": ["A Bader charge is not an oxidation state: in a salt it's usually smaller, and in an alloy it also counts how the atoms share the space.", "Our own script averages the atoms' charges, and gives any maximum of the density on a bond between two like atoms of a non-metal or metalloid to those atoms.", "The values leave out spin–orbit coupling.", "The remaining notes are on the crystal's structure and ground state.", "Without a U, the gap in r²SCAN+rVV10 of a compound with moments on an open d shell can be several times too narrow.", "r²SCAN+rVV10 can choose the wrong magnetic order, or give one to a crystal that really has none."], "values": {"mean_charges_e": {"Y": 1.56, "I": -0.75, "Cl": -0.81}, "mean_basin_volumes_Å3": {"Y": 18.1, "I": 45.8, "Cl": 30.0}}, "structure": {"cell": {"a": 14.792, "b": 3.928, "c": 6.766, "beta": 106.86}, "sites": [["Y", "4i", 0.249, 0, 0.2833], ["I", "4i", 0.4101, 0, 0.6954], ["Cl", "4i", 0.154, 0, 0.8591]], "relaxed_in": "r²SCAN+rVV10", "starting_structure": "a calculated one from the Alexandria database"}, "ground_state": {"method": "r²SCAN+rVV10", "program": "our DFT code", "energy_above_hull_meV_per_atom": 44, "magnetic_order": "antiferromagnetic"}, "notes_on_the_results": {"notes": ["The remaining notes are on the crystal's structure and ground state.", "The crystal's relaxation began in space group P-1 with 6 atoms in the primitive cell, and ended within 0.03 Å of the higher symmetry of space group C2/m."]}, "run_times": {"this_property": ["Our DFT code, r²SCAN+rVV10 single point with Bader charges (12 atoms, 140 k-points, spin-polarised): 48 s on 16 vCPUs (Intel Xeon)."]}}